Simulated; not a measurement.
{"formula": "Y3Ag2Al7", "space_group": "R-3m", "property": "dilute substitutional solute", "of": {"solute": "Cu"}, "method": {"name": "r²SCAN supercell, relaxed in a fixed cell and corrected for its strain", "program": "dft", "known_error": "In pure non-magnetic metals, plain r²SCAN missed 22 measured heats of solution by 0.13 eV on average and up to 0.5, 32 changes of volume by 0.6 Å³ and up to 3.8, with transition metals' the worst, and 18 bindings with a vacancy by 0.07 eV and up to 0.2, and all three heats at saturation were 0.3 to 0.7 eV too high; no compound was checked."}, "notes": ["One atom of Cu took the place of one of Ag or Al or Y in a supercell of 48 atoms that repeats every 10.8 Å, and the atoms were relaxed in the fixed cell. Each of five unlike sites was calculated.", "An element's sites are numbered in the order in which the structure lists them."], "caution": "Some of these results are doubtful; see the notes after them.", "structure": {"cell": {"a": 5.536, "c": 26.249}, "sites": [["Y", "3a", 0, 0, 0], ["Y", "6c", 0, 0, 0.1423], ["Ag", "6c", 0, 0, 0.3356], ["Al", "3b", 0, 0, 0.5], ["Al", "18h", 0.1631, 0.8369, 0.2501]], "relaxed_in": "r²SCAN", "starting_structure": "a calculated one from the Materials Cloud three-dimensional crystals database, as copied in the data set Massive Atomic Diversity"}, "values": {"replaces": "Ag", "heat_of_solution_from_its_element_eV": -0.43, "chemical_potential_of_the_replaced_atom_for_that_heat_from_its_element_eV": -0.32, "heat_of_solution_at_saturation_eV": 0.13, "change_of_volume_Å3_per_solute_atom": -6.1}, "ground_state": {"method": "r²SCAN", "program": "dft", "energy_above_hull_meV_per_atom": 0, "magnetic_order": "none"}, "notes_on_the_results": {"notes": ["Its heat of solution on Ag is −0.43 eV, counted from fcc Cu (space group Fm-3m), so dissolving it gives off heat. That is for the growth of the host that favours the solute most, with a chemical potential, counted from the element at 0 K, of −0.32 eV for Ag, in equilibrium with solid YAl₂ from the Materials Project and solid YAl₃ from the Materials Project. The heat would be −0.11 eV on Al1, −0.07 eV on Al2, 0.68 eV on Y2 and 1.51 eV on Y1, in the growth that favours each. So those differences needn't be site preferences. The Cu prefers the site of Ag to that of Al1 by 0.63 eV where the host is grown poorest in Ag, the site of Ag to that of Al1 by 0.16 eV where it is poorest in Al, and the site of Ag to that of Al1 by 0.55 eV where it is poorest in Y. At saturation the heat on Ag is 0.13 eV, with chemical potentials, counted from the elements at 0 K, of −0.56 eV for Cu and −0.32 eV for Ag, in equilibrium with solid Y₃Cu₂Al₇ from the Materials Project. The higher the heat at saturation, the less dissolves.", "With the Cu on Ag, relaxing moves the nearest atoms: 6 Al by 0.07 Å inwards; 3 Y by 0.05 Å inwards; 3 Ag by 0.02 Å outwards. The Cu stays on the site, and as nearest neighbours has 6 Al at 2.61 to 2.66 Å, 3 Y at 3.15 Å and 3 Ag at 3.22 Å. By the cell's stress and the host's bulk modulus, each atom of Cu would shrink the crystal by 6.1 Å³, or 32% of a mean atom's volume. The Cu has next to no moment.", "On Al1 the Cu would change the volume by −4.5 Å³, and has 6 Al at 2.64 Å and 6 Y at 3.27 Å. On Al2 it would change the volume by −4.1 Å³, and has 5 Al at 2.56 to 2.74 Å, 2 Ag at 2.73 to 2.79 Å and 2 Y at 3.14 Å. On Y2 it would change the volume by −7.7 Å³, ends 0.98 Å off the site, and has 6 Al at 2.79 Å and 1 Y at 2.84 Å. On Y1 it would change the volume by −1.4 Å³, ends 1.20 Å off the site, and has 4 Al at 2.57 to 3.07 Å, 3 Ag at 2.73 to 2.92 Å and 1 Y at 2.82 Å.", "No site between the atoms was calculated. Each cell was relaxed again after the Cu had been pushed 0.3 Å off its place, so that no symmetry could hold it. That lowered the cell's energy by 0.46 eV for the lone Cu on Y1, and the results above are for that form. A lower form may still have been missed. Zero-point motion and the entropy of vibrations are left out."]}, "run_times": {"this_property": ["Choice of a supercell: 3 s on 16 vCPUs (AMD EPYC).", "r²SCAN single point (12 atoms, 784 k-points): 12 s on 16 vCPUs (AMD EPYC).", "r²SCAN single point, 14 runs: from 7 s (12 atoms, 784 k-points) to 2.5 min (48 atoms, 196 k-points) on 16 vCPUs (AMD EPYC), summing to 9.6 min.", "r²SCAN relaxation in a fixed cell, 16 runs (48 atoms, 16 k-points): from 12 s (4 steps) to 49 s (8 steps) on 16 vCPUs (AMD EPYC), summing to 6.3 min.", "Together these used 4.3 vCPU-hours.", "Its runs, timed or not, include those on the perfect crystal, but not any shared ones behind its elements' energies and its competing phases."]}}